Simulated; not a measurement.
{"formula": "Fr2MoOCl5", "space_group": "I4mm", "property": "refractive index and optical absorption", "method": {"name": "r²SCAN+U+rVV10 by independent particles, moved to HSE06's gap, without excitons, local fields, phonons or spin–orbit coupling", "program": "dft", "known_error": "We have no test on magnets, and in our tests on 54 other crystals with direct gaps over 1.2 eV, it missed the refractive index measured below the gap by 3% on average."}, "notes": ["In a magnet one shift for all transitions is crude, and those within an ion's own shell, which colour many such crystals, are missing.", "Spin–orbit coupling, which is left out, may change the gap and this spectrum.", "The onsets share the error of HSE06's gap. In our one test on a magnet of a 4d or 5d metal HSE06's gap was about 2 eV wider than the measured one, and in 44 magnetic insulators of 3d metals it missed by 0.7 eV on average.", "The remaining notes are on the crystal's structure and ground state.", "Nearly all the compounds of Fr from which the hull is built are copies of like elements' compounds, so a missing competing phase is likelier than usual.", "r²SCAN+U+rVV10 can choose the wrong magnetic order, or give one to a crystal that really has none.", "A U can give moments to a compound with one d electron that really has none, as it does the metal SrVO₃, and VO₂, whose ions really pair."], "caution": "Some of these results are doubtful; see the notes after them.", "structure": {"cell": {"a": 7.203, "c": 10.42}, "sites": [["Fr", "4b", 0, 0.5, 0], ["Mo", "2a", 0, 0, 0.2306], ["O", "2a", 0, 0, 0.0693], ["Cl", "2a", 0, 0, 0.4767], ["Cl", "8c", 0.2361, 0.2361, 0.2508]], "relaxed_in": "r²SCAN+U+rVV10 (U = 2.7 eV on Mo)", "starting_structure": "a guess, made by putting other elements into another crystal's structure, with its cell estimated from like compounds, by learned potentials and a fit to DFT's volumes"}, "values": {"refractive_index_at_long_wavelengths": 1.86, "electronic_permittivity": 3.45, "refractive_index_at_589_nm": 1.91, "refractive_index_at_589_nm_by_polarisation": {"across c": 1.9, "along c": 1.93}, "birefringence_at_long_wavelengths": 0.027, "birefringence_at_589_nm": 0.03, "abbe_number": 18, "onset_of_direct_absorption_at_1_per_μm_eV": 3.33, "onset_above_band_gap_eV": 0.4, "onset_of_direct_absorption_at_10_per_μm_eV": 4.32, "direct_absorption_at_589_nm_per_μm": 0, "efficiency_of_an_ideal_solar_cell_0.5_μm_thick_by_direct_absorption_percent": 2.1}, "ground_state": {"method": "r²SCAN+U+rVV10", "program": "dft", "energy_above_hull_meV_per_atom": 0, "magnetic_order": "antiferromagnetic"}, "notes_on_the_results": {"notes": ["Every transition is moved up by 0.44 eV, which makes the least direct gap 2.99 eV, as in HSE06. The band gap in HSE06 is 2.92 eV, and without phonons nothing is absorbed between the two.", "The transition across r²SCAN+U+rVV10's least direct gap is forbidden or nearly so: its Kane energy 2|p|²/m is under 0.01 eV. No transition at that point up to 3.0 eV higher has a mean Kane energy of 1 eV.", "Direct absorption that is under 1 per μm, but can still matter in a thick piece, begins at the least direct gap of 2.99 eV.", "Some polarisation reaches 1 per μm at 3.27 eV, and at 3.41 eV all of them do, a spread of 0.14 eV. By axis, it is first reached at 3.41 eV across c and 3.27 eV along c.", "Up to 10 eV, the mean ε₂, smoothed by 0.1 eV, has 5 peaks, of which the lowest in energy and the most prominent are 0.72 at 3.6 eV, 3.1 at 4.5 eV, 1.9 at 5.8 eV and 3.9 at 7.0 eV.", "Sunlight (AM1.5G) offers 2.3 mA/cm² above the band gap of 2.92 eV, of which a film 500 nm thick on a mirror, with no reflection at its front, absorbs 0.9 by direct transitions. With only the radiative loss of a perfect absorber with that gap, a film's efficiency would be 2.1%.", "The order of its spins splits polarisations that the given structure makes alike, so the spread of the onsets is unsure, and the birefringence may owe something to that order.", "The remaining notes are on the crystal's structure and ground state.", "The spins lie 7.2 Å or more apart and hardly couple, so they would be paramagnetic at all but the lowest temperatures.", "The gap in r²SCAN+U+rVV10 may be too narrow, but a U on Mo or W can also open a gap in a crystal that is really a metal."]}, "run_times": {"this_property": ["HSE06 single point with band energies, 2 runs (18 atoms, 8 k-points, bands at 3 k-points, spin-polarised): 47 to 88 s each on 32 vCPUs (Intel Xeon).", "PBEsol+U single point, 2 runs (18 atoms, 4 k-points, spin-polarised): 25 to 38 s each on 4 vCPUs (Intel Xeon).", "PBEsol+U search for the lowest filling of the orbitals (18 atoms, 4 k-points, spin-polarised, light settings): 40 s on 4 vCPUs (Intel Xeon).", "r²SCAN+U+rVV10 single point with independent-particle optics, 2 runs (18 atoms, 72 k-points, spin-polarised): 87 s (1 k-point for the optics, 50 empty bands) and 11 min (105 empty bands, k·p interpolation between the k-points) on 16 vCPUs (Intel Xeon).", "Together these used 4.6 vCPU-hours."]}}